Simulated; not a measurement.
{"formula": "Li3Pb2USe6", "space_group": "C2/m", "property": "magnetic ground state among collinear orders", "method": {"name": "r²SCAN+rVV10", "program": "dft", "known_error": "On compounds of Ce, Yb and the actinides in our tests, it told rightly whether a magnet has a net moment or is an antiferromagnet in 29 of 41, and gave moments to 30 of 43 that have no magnetic order. Its competing phases and elements may have used any of our builds. Put on one zero, their energies agreed within 0.13 meV per atom in nine of ten, but about one magnetic run in fifty ended in another state."}, "notes": ["The moments are spins alone, and a site's is that within a sphere whose radius is about 0.4 of its atom's shortest bond.", "A label such as Se1 counts that element's sites, in the structure's order.", "The values with spin–orbit coupling rest on a further run, with no atom moved and the spins started along c. All the others leave it out. A small change in an actinide's spin doesn't show that the coupling matters little.", "A partly filled 5f shell has several states in r²SCAN, and a calculation can end in one that is up to 0.1 eV per atom above the lowest, with another gap and another ranking of the magnetic orders.", "The moments on uranium are the spins alone, without the orbital moment, which opposes the spin and is usually as large or larger. The real moments on uranium, and their order, may be quite different, or they may vanish.", "r²SCAN puts the filled 5f levels of uranium too high and the empty ones too low, so the real gap may be much wider than r²SCAN's.", "With spin–orbit coupling a gap in r²SCAN+rVV10 is usually too narrow, so it needn't be nearer the real one than the gap without."], "caution": "Some of these results are doubtful; see the notes after them.", "values": {"magnetic_order": "antiferromagnetic", "kind_of_order_is_decided_in_this_method": true, "net_moment_μB_per_formula_unit": 0.0, "site_moments_μB": {"U": [1.36, -1.36], "Se1": [0.05, -0.05], "Se2": [0.05, -0.05]}, "with_spin_orbit": {"sizes_of_spin_moments_μB": {"U": 1.23}}, "without_it_on_the_same_k_points": {"sizes_of_spin_moments_μB": {"U": 1.36}}, "list_of_orders": [{"order": "the ground state's order (spins opposed in all of the U–U pairs at 6.81 Å, none at 7.25 Å and none at 7.31 Å)", "energy_meV_per_magnetic_atom": -3.6}, {"order": "spins opposed in all of the U–U pairs at 6.81 Å, none at 7.25 Å and all at 7.31 Å", "energy_meV_per_magnetic_atom": -3.0}, {"order": "spins opposed in none of the U–U pairs at 6.81 Å, all at 7.25 Å and half at 7.31 Å", "energy_meV_per_magnetic_atom": -2.5}, {"order": "spins opposed in all of the U–U pairs at 6.81 Å, all at 7.25 Å and half at 7.31 Å", "energy_meV_per_magnetic_atom": -1.5}, {"order": "parallel spins", "energy_meV_per_magnetic_atom": 0}]}, "structure": {"cell": {"a": 7.249, "b": 12.706, "c": 6.807, "beta": 110.42}, "sites": [["Li", "2a", 0, 0, 0], ["Li", "4g", 0, 0.3472, 0], ["Pb", "4h", 0, 0.1698, 0.5], ["U", "2d", 0, 0.5, 0.5], ["Se", "4i", 0.2728, 0, 0.7498], ["Se", "8j", 0.2376, 0.3483, 0.7629]], "relaxed_in": "r²SCAN+rVV10", "starting_structure": "a calculated one from the Alexandria database"}, "ground_state": {"method": "r²SCAN+rVV10", "program": "dft", "energy_above_hull_meV_per_atom": 8}, "notes_on_the_results": {"notes": ["By their coarse meshes of k-points, the list's energies can be several meV off.", "Spins are opposed in all of the U–U pairs at 6.81 Å and in none at 7.25 Å. The spins form alternating (001) layers, 6.4 Å apart. With its spins parallel, the net moment is 1.00 μB per formula unit, which counts the spin outside the spheres too.", "This is the lowest state found from seven collinear starts. The list's distances and energies, per U, are from rougher runs with fewer k-points, on the structure relaxed from parallel spins. With the full k-points, and relaxed only where that promised a gain, this state lies 3.6 meV per U below parallel spins. Relaxing this order promised next to no gain, so its structure is the one to which the parallel start relaxed. The list leaves out further states, from −0.9 up.", "The ground state's band edges weren't searched for again with spin–orbit coupling, so its gap with that may be too wide."]}}